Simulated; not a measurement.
{"material": "ZrO2 with La on 6.25% of the cation sites and H on 3.12% of the anion sites, stress-free", "series": ["ZrO2 with 2 La on cation sites and 2 X on anion sites, in a cell of 32 formula units, stress-free: the element X changes", "Fluorite oxides with 2 La on cation sites and 2 H on anion sites, in a cell of 32 formula units, stress-free: the host changes", "ZrO2 with 2 X on cation sites and 2 H on anion sites, in a cell of 32 formula units, stress-free: the element X changes", "ZrO2 with n La on cation sites and n H on anion sites, in a cell of 32 formula units, stress-free: the number n changes"], "method": "Plane-wave PAW DFT in our DFT code, with static nuclei, in a neutral periodic cell of 32 formula units, Zr30La2O62H2. Structures were searched with the learned potential PET-MAD, which also proposed the steps, and relaxed on r²SCAN+rVV10's forces at the k-point (¼, ¼, ¼). Values in r²SCAN, PBEsol and LDA are each relaxed again in that functional, on its own lattice, and HSE06's are single points on the r²SCAN+rVV10 structures. Energies, gaps and charges are taken on four k-points that include Γ, after a search for lower electronic states, which also tries spin in the main method, and in the others if the gap is narrow. A gap is between the last filled and the first empty level there, a defect's included. The smooth cutoff is centred at 570 eV, or 510 eV in HSE06. The cell's edges are free and its angles held. The polar phase's long axis is a, its polar and spacer layers alternate along b, and its polar axis is c. Space groups are those of the pure oxides. The starting state was tested for a plateau by relaxing its atoms further, towards 0.001 eV/Å, and then its cell if they moved, and any fall of over 0.5 meV per formula unit was kept. The reversed states and any minimum on a route weren't tested so. The cations are in one fixed quasi-random arrangement. Coordinations are Hoppe's effective ones, with their weighted bond lengths. The dopants' and vacancies' sites aren't searched again in the reversed state, so it can differ in energy. Uniform reversal is a climbing elastic band on which the rows of anions along c are held in step, as is the ions' net shift along a and b. The atoms are otherwise free. A barrier is its top over the starting state. That top wasn't tested for a second unstable direction, so a lower way may lie beside it. The polarisation is half the charge that a reversal moves along c, by Berry phases. Those phases, and the images' and the reversed state's energies, are at (¼, ¼, ¼). The steepest slope is the field along c at which the band's own path would run downhill throughout. Nothing is relaxed in a field, so it only estimates the intrinsic coercive field. Real films switch by nuclei and moving walls, at lower fields. The free path holds no atoms, and its barrier depends on the cell's size. It was searched with PET-MAD, on which its way between the saddles rests. The other methods have only the saddle that is highest in the main one.", "known_errors": ["The checks against measurements give mean differences, for r²SCAN+rVV10 unless another method is named. Our marks were set beforehand. A value's is in brackets, and changes between compositions or stresses have to be within 50% of their size, with 80% going the right way.", "The polarisation by the tetragonal route, against spontaneous ones inferred from Y-doped HfO2 films: 12% off on 3 values (mark 20%). This met our marks.", "That polarisation, against √3 times the remanent one of (111) HfO2 films with Ce, Y or Zr: 2.1 times as large on 5 values (mark 20%); the changes are 46% off; 2 of 2 go the right way. This missed our marks. A remanent value counts only the part of a film that is polar and switches.", "The steepest slope of a uniform reversal's energy against its polarisation, on the route where it's least, against the coercive fields along c of (111) HfO2 films with Ce, Y or Zr: 7.7 times as large on 5 values (mark 50%). This missed our marks. Films switch by nuclei and moving walls.", "Barriers have no measured values. Other dopants weren't checked, nor the effects of vacancies or strain.", "VASP's r²SCAN+rVV10 differs by 4% on 22 barriers (of 74 meV per formula unit on average).", "In undoped crystals, on 24 barriers (of 106 meV per formula unit on average), the differences from the RPA are 5% for r²SCAN+rVV10, 7% for r²SCAN, 5% for PBEsol, 9% for LDA and 12% for HSE06.", "The free path is searched twice, the second time harder, and the lower sound one is kept. ", "Our DFT code warns that the Berry phases' mesh is coarse, but 2×2×4 k-points changed 15 polarisations by 0.3% at most.", "Another quasi-random arrangement of the dopants changed 48 uniform barriers by 11% on average, and 37 meV per formula unit at most."], "starting_state": {"r²SCAN+rVV10": {"a_b_c_A": [5.295, 5.09, 5.121], "volume_per_cation_site_A3": 34.5, "by_element": {"La": {"coordination": 7.0, "bond_A": 2.375, "bader_charge_e": 2.12}, "Zr": {"coordination": 6.7, "bond_A": 2.145, "bader_charge_e": 2.68}, "O": {"coordination": 3.3, "bond_A": 2.151, "bader_charge_e": -1.34}, "H": {"coordination": 2.9, "bond_A": 2.113, "bader_charge_e": -0.62}}, "mean_anion_shifts_from_fluorite_A": {"tetragonal_along_a": 0.355, "polar_along_c": 0.28, "antipolar_along_c": 0.277}}, "gap_eV": {"r²SCAN+rVV10": 4.29, "HSE06": 5.35}}, "uniform_reversal": {"by the tetragonal structure": {"motion": "The threefold oxygens go back through their fluorite sites, and the same layers end polar.", "barrier_meV_per_formula_unit": {"r²SCAN+rVV10": 51.9, "r²SCAN": 49.7, "PBEsol": 48.6, "LDA": 46.9, "HSE06": 49.0}, "polarisation_uC_per_cm2": {"r²SCAN+rVV10": 47.5, "r²SCAN": 45.5, "PBEsol": 48.0, "LDA": 49.4}, "steepest_slope_as_a_field_there_and_back_MV_per_cm": {"r²SCAN+rVV10": [9.8, 5.4], "r²SCAN": [9.5, 5.0], "PBEsol": [9.4, 5.3], "LDA": [9.1, 4.9]}, "reversed_state's_energy_meV_per_formula_unit": {"r²SCAN+rVV10": 36.5, "r²SCAN": 34.9, "PBEsol": 33.5, "LDA": 34.8}, "r²SCAN+rVV10": {"tetragonal_minimum": "yes", "anions'_mean_travel_against_the_cations_A": 0.539, "effective_charge_of_an_anion_over_that_travel_e": -1.9, "images": {"charge_switched_uC_per_cm2": [0.0, 6.9, 13.8, 22.4, 33.4, 40.8, 50.3, 60.6, 68.9, 74.9, 82.6, 88.9, 95.0], "energy_meV_per_formula_unit": [0.0, 5.9, 19.6, 35.0, 42.1, 40.6, 38.2, 42.5, 49.7, 51.9, 47.1, 40.0, 36.5], "largest_force_left_eV_per_A": 0.06}}, "top": {"r²SCAN+rVV10": {"a_b_c_A": [5.268, 5.115, 5.142], "volume_per_cation_site_A3": 34.64, "by_element": {"La": {"coordination": 7.5, "bond_A": 2.378, "bader_charge_e": 2.12}, "Zr": {"coordination": 6.4, "bond_A": 2.138, "bader_charge_e": 2.68}, "O": {"coordination": 3.2, "bond_A": 2.147, "bader_charge_e": -1.35}, "H": {"coordination": 2.8, "bond_A": 2.144, "bader_charge_e": -0.63}}, "mean_anion_shifts_from_fluorite_A": {"tetragonal_along_a": 0.305, "polar_along_c": -0.14, "antipolar_along_c": -0.111}}, "gap_eV": {"r²SCAN+rVV10": 4.43, "HSE06": 5.47}}}, "with the layers changing roles": {"motion": "The spacer layers turn polar as the polar ones turn into spacers. Halfway is the Pbcn structure, or the tetragonal one where the antipolar shift vanishes.", "barrier_meV_per_formula_unit": {"r²SCAN+rVV10": 58.4, "r²SCAN": 55.8, "PBEsol": 54.8, "LDA": 54.6, "HSE06": 54.8}, "polarisation_uC_per_cm2": {"r²SCAN+rVV10": 49.6, "r²SCAN": 47.2, "PBEsol": 50.1, "LDA": 52.2}, "steepest_slope_as_a_field_there_and_back_MV_per_cm": {"r²SCAN+rVV10": [10.0, 7.0], "r²SCAN": [9.8, 6.6], "PBEsol": [9.3, 6.9], "LDA": [9.1, 7.0]}, "reversed_state's_energy_meV_per_formula_unit": {"r²SCAN+rVV10": 33.5, "r²SCAN": 32.3, "PBEsol": 31.3, "LDA": 34.2}, "antipolar_shift_near_halfway_A": {"r²SCAN+rVV10": 0.05, "r²SCAN": 0.04, "PBEsol": 0.03, "LDA": 0.03}, "r²SCAN+rVV10": {"anions'_mean_travel_against_the_cations_A": 0.553, "effective_charge_of_an_anion_over_that_travel_e": -1.93, "images": {"charge_switched_uC_per_cm2": [0.0, 5.2, 10.6, 16.2, 22.3, 29.1, 39.8, 59.5, 72.8, 73.8, 77.1, 82.7, 88.2, 93.8, 99.3], "energy_meV_per_formula_unit": [0.0, 3.3, 12.4, 24.3, 35.3, 42.5, 44.0, 49.1, 58.5, 58.4, 57.3, 52.3, 44.6, 36.8, 33.5], "largest_force_left_eV_per_A": 0.07}}, "top": {"r²SCAN+rVV10": {"a_b_c_A": [5.283, 5.119, 5.133], "volume_per_cation_site_A3": 34.7, "by_element": {"La": {"coordination": 7.4, "bond_A": 2.376, "bader_charge_e": 2.12}, "Zr": {"coordination": 6.3, "bond_A": 2.136, "bader_charge_e": 2.68}, "O": {"coordination": 3.1, "bond_A": 2.143, "bader_charge_e": -1.35}, "H": {"coordination": 3.2, "bond_A": 2.228, "bader_charge_e": -0.62}}, "mean_anion_shifts_from_fluorite_A": {"tetragonal_along_a": 0.309, "polar_along_c": -0.122, "antipolar_along_c": 0.113}}, "gap_eV": {"r²SCAN+rVV10": 4.38, "HSE06": 5.42}}}, "across the cation planes": {"motion": "The threefold oxygens go on through a plane of cations, by the Pbcm structure. That moves charge the opposite way to the other two routes.", "barrier_meV_per_formula_unit": {"r²SCAN+rVV10": 125.4, "r²SCAN": 136.1, "PBEsol": 128.4, "LDA": 127.4, "HSE06": 154.2}, "polarisation_uC_per_cm2": {"r²SCAN+rVV10": 65.1, "r²SCAN": 66.7, "PBEsol": 65.4, "LDA": 65.4}, "steepest_slope_as_a_field_there_and_back_MV_per_cm": {"r²SCAN+rVV10": [13.4, 13.4], "r²SCAN": [14.2, 14.2], "PBEsol": [14.2, 14.2], "LDA": [14.4, 14.4]}, "reversed_state's_energy_meV_per_formula_unit": {"r²SCAN+rVV10": 0.0, "r²SCAN": 0.0, "PBEsol": -0.1, "LDA": -0.1}, "r²SCAN+rVV10": {"anions'_mean_travel_against_the_cations_A": 0.721, "effective_charge_of_an_anion_over_that_travel_e": -1.95, "images": {"charge_switched_uC_per_cm2": [0.0, 8.4, 18.9, 32.5, 48.2, 65.1, 82.0, 97.7, 111.4, 121.9, 130.3], "energy_meV_per_formula_unit": [0.0, 8.2, 33.1, 72.3, 110.0, 125.4, 110.0, 72.3, 33.1, 8.2, 0.0], "largest_force_left_eV_per_A": 0.06}}, "top": {"r²SCAN+rVV10": {"a_b_c_A": [5.318, 5.035, 5.046], "volume_per_cation_site_A3": 33.78, "by_element": {"La": {"coordination": 6.9, "bond_A": 2.379, "bader_charge_e": 2.12}, "Zr": {"coordination": 6.1, "bond_A": 2.126, "bader_charge_e": 2.67}, "O": {"coordination": 3.0, "bond_A": 2.121, "bader_charge_e": -1.34}, "H": {"coordination": 2.1, "bond_A": 2.109, "bader_charge_e": -0.62}}, "mean_anion_shifts_from_fluorite_A": {"tetragonal_along_a": 0.367, "polar_along_c": 0.631, "antipolar_along_c": 0.631}}, "gap_eV": {"r²SCAN+rVV10": 4.45, "HSE06": 5.44}}}}, "easiest_uniform_route": {"r²SCAN+rVV10": "by the tetragonal structure", "r²SCAN": "by the tetragonal structure", "PBEsol": "by the tetragonal structure", "LDA": "by the tetragonal structure", "HSE06": "by the tetragonal structure"}, "lowest_free_path_found": {"search": "PET-MAD relaxed 14 paths, towards 3 reversed states. The one that was kept, by its r²SCAN+rVV10 top, began as the route across the cation planes, taken by single rows of oxygen. It has 4 high summits in PET-MAD, of which r²SCAN+rVV10 refined 2.", "barrier_meV_per_formula_unit": {"r²SCAN+rVV10": 36.5, "r²SCAN": 41.4, "PBEsol": 37.1, "LDA": 35.9, "HSE06": 47.1}, "PET-MAD": {"deepest_well_on_the_way_under_both_polar_states_meV_per_formula_unit": 8}, "r²SCAN+rVV10": {"barrier_eV_per_cell": 1.17, "barrier_over_the_lowest_uniform_one": 0.7, "rows_of_oxygen_at_the_top": {"under a fifth of the way": 5, "on their way": 2, "over four fifths of the way": 1}}, "top": {"r²SCAN+rVV10": {"a_b_c_A": [5.278, 5.064, 5.114], "volume_per_cation_site_A3": 34.17, "by_element": {"La": {"coordination": 6.9, "bond_A": 2.378, "bader_charge_e": 2.12}, "Zr": {"coordination": 6.7, "bond_A": 2.144, "bader_charge_e": 2.67}, "O": {"coordination": 3.3, "bond_A": 2.147, "bader_charge_e": -1.34}, "H": {"coordination": 2.9, "bond_A": 2.107, "bader_charge_e": -0.62}}, "mean_anion_shifts_from_fluorite_A": {"tetragonal_along_a": 0.348, "polar_along_c": 0.473, "antipolar_along_c": 0.476}}, "gap_eV": {"r²SCAN+rVV10": 4.22, "HSE06": 5.25}}}, "changes": {"from": "ZrO2, stress-free", "the barrier to uniform reversal by the tetragonal structure, in meV per formula unit": {"r²SCAN+rVV10": 9.7, "r²SCAN": 8.9, "PBEsol": 7.1, "LDA": 7.9, "HSE06": 7.9, "methods_agree_on_the_sign": "yes"}, "the barrier to uniform reversal with the layers changing roles, in meV per formula unit": "Not compared, as the two cases' bands pass by different structures halfway.", "the barrier to uniform reversal across the cation planes, in meV per formula unit": {"r²SCAN+rVV10": -3.7, "r²SCAN": -6.3, "PBEsol": -6.4, "LDA": -3.3, "HSE06": -9.6, "methods_agree_on_the_sign": "yes"}, "the barrier on the lowest free path found, in meV per formula unit": {"r²SCAN+rVV10": -5.7, "r²SCAN": 0.6, "PBEsol": -4.5, "LDA": -2.4, "HSE06": 6.2, "methods_agree_on_the_sign": "no", "note": "The two paths lead to different reversed states, by different routes, which the methods can rank differently. The two paths differ in kind, as only one has its rows in step at its top."}, "the polarisation that reverses by the tetragonal structure, in μC/cm²": {"r²SCAN+rVV10": -6.2, "r²SCAN": -6.2, "PBEsol": -6.5, "LDA": -7.0, "methods_agree_on_the_sign": "yes"}, "the polarisation that reverses across the cation planes, in μC/cm²": {"r²SCAN+rVV10": -1.4, "r²SCAN": -1.1, "PBEsol": -0.8, "LDA": -0.7, "methods_agree_on_the_sign": "yes"}}, "r²SCAN+rVV10_structure_at_the_top_by_the_tetragonal_structure": {"cell_A": [[10.537, 0.0, 0.0], [0.0, 10.229, 0.0], [0.0, 0.0, 10.283]], "fractional_positions": {"La": "0.9953 0.0026 0.0239; 0.2510 0.5007 0.2738", "Zr": "0.9946 0.0033 0.5291; 0.0086 0.2429 0.2799; 0.0054 0.2547 0.7753; 0.9921 0.5087 0.0282; 0.9934 0.4973 0.5215; 0.0047 0.7492 0.2775; 0.0107 0.7371 0.7690; 0.2514 0.9987 0.2769; 0.2588 0.0061 0.7761; 0.2416 0.2435 0.0182; 0.2445 0.2462 0.5291; 0.2590 0.5071 0.7803; 0.2443 0.7519 0.0271; 0.2426 0.7472 0.5300; 0.4906 0.0085 0.0312; 0.4884 0.0028 0.5268; 0.5102 0.2393 0.2844; 0.5094 0.2499 0.7764; 0.4972 0.5078 0.0214; 0.4908 0.5067 0.5313; 0.5096 0.7427 0.2819; 0.5100 0.7514 0.7773; 0.7591 0.0052 0.2825; 0.7532 0.0090 0.7694; 0.7356 0.2448 0.0312; 0.7440 0.2484 0.5273; 0.7576 0.5024 0.2775; 0.7609 0.5080 0.7786; 0.7354 0.7445 0.0348; 0.7448 0.7453 0.5258", "O": "0.1485 0.1304 0.1537; 0.1023 0.1075 0.3942; 0.1478 0.1133 0.6433; 0.1169 0.1325 0.8883; 0.0877 0.3667 0.1322; 0.1452 0.3517 0.3971; 0.0870 0.3627 0.6344; 0.1646 0.3696 0.8836; 0.1319 0.6281 0.1335; 0.0985 0.6243 0.4041; 0.1469 0.6169 0.6494; 0.1068 0.6179 0.8925; 0.1068 0.8663 0.1558; 0.1654 0.8628 0.3914; 0.0864 0.8604 0.6331; 0.1571 0.8664 0.8836; 0.3927 0.1499 0.1464; 0.3532 0.1312 0.4015; 0.3970 0.1331 0.6524; 0.3571 0.1322 0.8994; 0.4178 0.3806 0.3856; 0.3353 0.3917 0.6290; 0.4150 0.3912 0.8770; 0.3975 0.6376 0.1456; 0.3669 0.6446 0.4121; 0.3985 0.6325 0.6592; 0.3562 0.6352 0.9029; 0.3366 0.9029 0.1201; 0.4163 0.8958 0.3708; 0.3380 0.8896 0.6297; 0.4165 0.8921 0.8771; 0.6389 0.1094 0.1503; 0.6079 0.1079 0.4010; 0.6445 0.1210 0.6478; 0.6023 0.1208 0.8989; 0.5717 0.3568 0.1288; 0.6685 0.3493 0.3724; 0.5878 0.3626 0.6291; 0.6645 0.3675 0.8819; 0.6415 0.6114 0.1500; 0.6076 0.6067 0.3983; 0.6476 0.6194 0.6494; 0.6077 0.6215 0.8989; 0.5802 0.8544 0.1252; 0.6644 0.8529 0.3772; 0.5877 0.8653 0.6318; 0.6769 0.8650 0.8811; 0.8787 0.1466 0.1608; 0.8565 0.1313 0.4074; 0.8979 0.1333 0.6519; 0.8478 0.1408 0.8948; 0.8279 0.3996 0.1152; 0.9095 0.3910 0.3728; 0.8367 0.3902 0.6276; 0.9178 0.4037 0.8702; 0.8907 0.6340 0.1521; 0.8525 0.6318 0.3999; 0.8979 0.6301 0.6461; 0.8576 0.6497 0.8971; 0.8330 0.8817 0.1363; 0.9132 0.8911 0.3794; 0.8347 0.8912 0.6248", "H": "0.3359 0.3992 0.0942; 0.9151 0.8966 0.8423"}}, "run_times": ["tighter r²SCAN+rVV10 relaxations of the phases in our DFT code, 12 runs (96 atoms): 44 to 76 s each on 8 vCPUs (AMD EPYC 9755).", "one route's r²SCAN+rVV10 relaxations and elastic bands in our DFT code, with starts and steps from PET-MAD, 3 runs (96 atoms): 721 to 1,896 s each on 8 vCPUs (AMD EPYC 9755).", "a search for paths with PET-MAD, and its r²SCAN+rVV10 saddles in our DFT code, 2 runs (96 atoms): 834 to 1,554 s each on 16 vCPUs (AMD EPYC 9755, Intel Xeon 6975P-C).", "r²SCAN+rVV10 single points in our DFT code, with a search for lower electronic states and Bader charges (96 atoms): 1,432 s on 8 vCPUs (AMD EPYC 9755).", "the phases, bands and saddle relaxed again in r²SCAN, in our DFT code, with steps from PET-MAD (96 atoms): 1,747 s on 8 vCPUs (AMD EPYC 9755).", "tighter r²SCAN relaxations of the phases in our DFT code (96 atoms): 178 s on 8 vCPUs (AMD EPYC 9755).", "r²SCAN single points in our DFT code, with a search for lower electronic states (96 atoms): 612 s on 8 vCPUs (AMD EPYC 9755).", "the phases, bands and saddle relaxed again in PBEsol, in our DFT code, with steps from PET-MAD (96 atoms): 1,072 s on 8 vCPUs (AMD EPYC 9755).", "tighter PBEsol relaxations of the phases in our DFT code (96 atoms): 240 s on 8 vCPUs (AMD EPYC 9755).", "PBEsol single points in our DFT code, with a search for lower electronic states (96 atoms): 144 s on 8 vCPUs (AMD EPYC 9755).", "the phases, bands and saddle relaxed again in LDA, in our DFT code, with steps from PET-MAD (96 atoms): 1,341 s on 8 vCPUs (AMD EPYC 9755).", "tighter LDA relaxations of the phases in our DFT code (96 atoms): 177 s on 8 vCPUs (AMD EPYC 9755).", "LDA single points in our DFT code, with a search for lower electronic states (96 atoms): 163 s on 8 vCPUs (AMD EPYC 9755).", "HSE06 single points in our DFT code, with a search for lower electronic states (96 atoms): 58 s on one H100.", "r²SCAN+rVV10 single points in our DFT code, with a search for lower electronic states and Berry phases (96 atoms): 1,967 s on 8 vCPUs (AMD EPYC 9755).", "r²SCAN single points in our DFT code, with a search for lower electronic states and Berry phases (96 atoms): 1,933 s on 8 vCPUs (AMD EPYC 9755).", "PBEsol single points in our DFT code, with a search for lower electronic states and Berry phases (96 atoms): 617 s on 8 vCPUs (AMD EPYC 9755).", "LDA single points in our DFT code, with a search for lower electronic states and Berry phases (96 atoms): 579 s on 8 vCPUs (AMD EPYC 9755).", "r²SCAN+rVV10 single points in our DFT code, with a search for lower electronic states, 2 runs (96 atoms): 179 to 206 s each on 8 vCPUs (AMD EPYC 9755)."]}